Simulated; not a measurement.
{"formula": "Sr2Fe4CP3", "space_group": "Amm2", "property": "Bader charges", "method": {"name": "r²SCAN, with Bader's analysis of the density", "program": "our DFT code", "known_error": "In our tests on over 100 crystals, our DFT code's and VASP's mean charges of an element differed by 0.01 e in the median, and by about 0.3 e at most, in perchlorates, where our DFT code's match a calculation with all the electrons."}, "notes": ["Sites are numbered by element in the order of the structure's list, and are given only where an element's atoms differ by 0.05 e or more.", "A Bader charge is not an oxidation state: in a salt it's usually smaller, and in an alloy it also counts how the atoms share the space.", "Our own script averages the atoms' charges, and gives any maximum of the density on a bond between two like atoms of a non-metal or metalloid to those atoms.", "Electrons between the atoms, as in an electride, count as an atom's unless the density has a maximum there.", "The remaining notes are on the crystal's structure and ground state.", "r²SCAN puts the magnetic metals Cr, Fe and Co too low in energy beside many of their compounds, so one that has been made can seem unstable, most of all where that element is among its competing phases.", "r²SCAN can give a metal moments that are too large, or that the real one lacks, and can choose the wrong order."], "values": {"mean_charges_e": {"Sr": 1.42, "Fe": 0.51, "C": -1.36, "P": -1.17}, "charges_of_unlike_sites_e": {"P1": -1.22, "P2": -1.22, "P3": -1.08}, "mean_basin_volumes_Å3": {"Sr": 18.4, "Fe": 11.5, "C": 15.3, "P": 22.3}}, "structure": {"cell": {"a": 5.247, "b": 5.339, "c": 11.777}, "sites": [["Sr", "2a", 0, 0, 0], ["Sr", "2b", 0.5, 0, 0.5022], ["Fe", "8f", 0.2399, 0.2419, 0.7413], ["C", "2a", 0, 0, 0.6788], ["P", "2a", 0, 0, 0.355], ["P", "2b", 0.5, 0, 0.1411], ["P", "2b", 0.5, 0, 0.8457]], "relaxed_in": "r²SCAN", "starting_structure": "a calculated one, made by putting other elements into a structure from the Materials Project or the Crystallography Open Database and relaxing it with the learned potential PET-OMat"}, "ground_state": {"method": "r²SCAN", "program": "our DFT code", "energy_above_hull_meV_per_atom": 110, "magnetic_order": "antiferromagnetic"}, "run_times": {"this_property": ["Our DFT code, r²SCAN single point with Bader charges (20 atoms, 320 k-points, spin-polarised): 78 s on 16 vCPUs (Intel Xeon)."]}}